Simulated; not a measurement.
{"formula": "CsCuAlF6", "space_group": "Pnma", "property": "band gap", "method": {"name": "HSE06, without phonons or spin–orbit coupling", "program": "dft", "known_error": "In our tests on 44 magnetic insulators of 3d metals, HSE06 missed the measured gap, mostly an edge of absorption, by 0.7 eV on average, and was usually too wide."}, "notes": ["Excitations within a partly filled d shell can absorb light far below this gap.", "Coordinates of k are in the reciprocal axes of the conventional cell.", "The remaining notes are on the crystal's structure and ground state.", "r²SCAN can choose the wrong magnetic order, or give one to a crystal that really has none."], "values": {"band_gap_eV": 4.58, "gap_type": "direct", "valence_top_at": "zone-boundary point k = (0.5, 0, 0)", "conduction_bottom_at": "zone-boundary point k = (0.5, 0, 0)", "least_direct_gap_eV": 4.58, "sizes_of_the_largest_moments_within_atomic_spheres_μB": {"Cu": 0.84}}, "structure": {"cell": {"a": 6.987, "b": 7.144, "c": 10.174}, "sites": [["Cs", "4c", 0.0111, 0.25, 0.3711], ["Cu", "4c", 0.2212, 0.25, 0.7434], ["Al", "4a", 0, 0, 0], ["F", "4c", 0.0357, 0.25, 0.0379], ["F", "4c", 0.467, 0.25, 0.8214], ["F", "8d", 0.1504, 0.0204, 0.8578], ["F", "8d", 0.2065, 0.5529, 0.0976]], "relaxed_in": "r²SCAN", "starting_structure": "a calculated one from the Materials Project"}, "ground_state": {"method": "r²SCAN", "program": "dft", "energy_above_hull_meV_per_atom": 0, "band_gap_eV": 1.17, "magnetic_order": "antiferromagnetic"}, "notes_on_the_results": {"notes": ["The valence bands are as high at Γ, to within 0.01 eV."]}, "run_times": {"this_property": ["HSE06 single point with band energies (36 atoms, 18 k-points, bands at 6 k-points, spin-polarised): 3.1 min on 16 vCPUs (AMD EPYC)."]}}